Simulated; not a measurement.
{"formula": "SrRhGa3", "space_group": "P6_3/mmc", "property": "optical response and colour of a metal", "method": {"name": "r²SCAN", "program": "dft", "known_error": "In our tests on 21 metals, its reflectance near 633 nm missed the measured one by 4 percentage points in the median, but by 19 to 28 in copper, TiN and AuAl₂, and in an earlier test by 38 in VN."}, "notes": ["The spectrum is that of independent particles, without local fields or spin–orbit coupling. The free electrons' damping isn't calculated, but taken as 0.1 eV. The transitions between bands are smeared by 0.1 eV, and their lifetimes, which would smooth peaks and dips, are left out.", "A reflectance is a flat surface's at normal incidence, and the colour is that of its mirror reflection in daylight. They and ε are means over polarisations. The film is free-standing and has that mean ε, and the sunlight is AM1.5G. The sphere is far smaller than the wavelength, and a value for a range is a mean over photon energy. The dip is the lowest clear local minimum from 390 to 750 nm, and its place is only rough.", "The lowest plasmon is taken as the first energy at which ε₁ rises through zero with an ε₂ under 2, or under 5 if that zero is sharp. The strongest peak of energy loss can lie far higher. Over 8 eV ε₁ often grazes zero, so the plasmon can be many eV wide, and another zero could have counted. Its energy hasn't been tested against measurement."], "values": {"unscreened_plasma_energy_of_free_electrons_eV": 4.54, "least_unscreened_plasma_energy_over_polarisations_eV": 3.72, "polarisation_of_plasmon_and_onset": "across c", "lowest_plasmon_eV": 12.79, "interband_onset_eV": null, "reflectance_percent": {"450 nm": 46, "550 nm": 47, "633 nm": 60, "650 nm": 61}, "permittivity_at_633_nm": {"ε1": -7.2, "ε2": 16}, "dip_in_reflectance": {"wavelength_nm": 520, "reflectance_percent": 44}, "interband_ε2": {"0.5 eV": 54, "0.75 eV": 41, "1 eV": 26, "1.25 eV": 20, "1.5 eV": 18, "2 eV": 14, "3 eV": 13, "5 eV": 6.5}, "plasmonic_quality_−ε1/ε2_at_633_nm": 0.46, "colour_CIELAB": {"L*": 76, "a*": 9, "b*": 3, "C*": 10}, "sunlight_absorbed_by_an_opaque_piece_percent": 41, "daylight_through_a_10_nm_film_percent": 35, "width_of_hyperbolic_range_eV": 0.0, "absorption_of_a_small_sphere_in_water_um2_per_um3": {"400 to 700 nm": 18, "700 to 1350 nm": 5.8}, "mean_interband_ε2_from_800_to_2500_nm": 30}, "structure": {"cell": {"a": 6.361, "c": 5.694}, "sites": [["Sr", "2c", "1/3", "2/3", 0.25], ["Rh", "2a", 0, 0, 0], ["Ga", "6h", 0.8123, 0.6246, 0.25]], "relaxed_in": "r²SCAN", "starting_structure": "a calculated one from the Alexandria database"}, "ground_state": {"method": "r²SCAN", "program": "dft", "energy_above_hull_meV_per_atom": 120, "magnetic_order": "none"}, "notes_on_the_results": {"notes": ["The free electrons' plasma energy is 4.54 eV (4.9 across c and 3.7 along c). The plasmon is given for light polarised across c, where the crystal conducts best. With the transitions between bands, the lowest plasmon lies at 12.79 eV, where that polarisation's ε₁ rises through zero and ε₂, with the free electrons' part, is 0.71.", "For light polarised across c, the ε₂ of the transitions between bands is already over 1 at 0.3 eV, the lowest energy that is looked at, so no onset is given. A clear window, in which it stays under 1 just above the plasmon, is looked for only where the plasmon lies under 5 eV.", "At 633 nm, depending on the polarisation, it reflects 62% across c and 58% along c, a contrast of 4 points.", "The absorption of a small sphere of it in water has no strong, clear peak between 0.5 and 5 eV, but rises to 79 μm² per μm³ by 5 eV. The sphere's plasmon needs ε₁ near −3.5 and a small ε₂.", "From 2.21 eV to 3.71 eV, ε₁ is negative for one polarisation and positive for another, and that is the widest of several such stretches. But to count as hyperbolic it has to be larger in size than ε₂ in both, and no such range is 0.05 eV wide. Within that stretch it comes nearest at 2.98 eV, where ε is −3.4 + 12i across c and 3.8 + 14i along c."]}, "run_times": {"this_property": ["r²SCAN single point with independent-particle optics (10 atoms, 392 k-points, 146 bands, k·p interpolation between the k-points): 2.3 min on 4 vCPUs (Intel Xeon)."]}}